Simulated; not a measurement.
{"formula": "MgB2O4", "space_group": "Pbcn", "property": "lattice thermal conductivity", "of": {"temperature_K": 600}, "method": {"name": "the phonons' Boltzmann equation with three-phonon, four-phonon and isotope scattering, and wave-like tunnelling between branches, on forces from r²SCAN", "program": "The DFT code, phono3py 4.13 and FourPhonon 1.3, with our own scripts for the force constants", "known_error": "In our test of r²SCAN near 300 K on 7 crystals with such strongly damped phonons, it was typically a factor of 1.4 from the measured value, and mostly too low."}, "notes": ["The crystal is taken as perfectly ordered, and any mixing of its elements on one kind of site, as in a solid solution, would usually lower the conductivity, and greatly if their masses differ widely.", "The conductivity is a mean over directions, for the perfect lattice as it is at 0 K, whether or not that survives to this temperature.", "The force constants were fitted to the forces in 50 randomly displaced supercells, with Born charges found by perturbation theory with r²SCAN.", "The strongest bonds set the cubic forces' share, which says little of a loosely held atom.", "The carriers' medians are weighted by the heat that each mode carries, and that of the free path needn't be the product of the other two. These medians follow whichever modes still carry the heat, so more scattering can raise them.", "The carriers' speed along a direction is only its part that way, and the figures that name no direction are of the mean.", "Branches are counted from the lowest at each wavevector.", "The phonons' mesh has 189 wavevectors, and a listed mode's share of the heat is that of all its equivalent wavevectors together. The modes nearest Γ also stand for the longer waves that the mesh misses, so their shares, and those of the lowest frequencies, depend on the mesh. The four-phonon rates are sampled at random, so the lifetime and share of a mode that is scattered mostly that way can be far off.", "Tunnelling between branches is in the conductivity, and is left out of the shares of the heat and of the medians.", "An element's sites are numbered in the order in which the structure lists them.", "Wavevectors q are in the reciprocal axes of the conventional cell.", "The remaining notes are on the crystal's structure and ground state.", "The gap in r²SCAN is typically 20 to 30% too narrow, by our tests."], "caution": "Some of these results are doubtful; see the notes after them.", "values": {"conductivity_W_per_m_K": 4.4, "conductivity_by_axis_W_per_m_K": {"a": 2.5, "b": 8.4, "c": 2.3}, "isotopically_pure_conductivity_W_per_m_K": 4.6, "conductivity_in_100_nm_grains_W_per_m_K": 4.2, "conductivity_by_axis_within_one_100_nm_grain_W_per_m_K": {"a": 2.4, "b": 8.1, "c": 2.1}, "frequency_below_which_heat_is_carried_in_100_nm_grains_cm-1": {"50%": 348, "90%": 930}, "percent_of_heat_by_the_lowest_three_branches_in_100_nm_grains": 24, "lattice_thermal_diffusivity_mm2_per_s": 1.3, "isochoric_heat_capacity_MJ_per_m3_K": 3.44, "heat_carriers": {"median_free_path_nm": 2.1, "median_speed_km_per_s": 4.5, "median_lifetime_ps": 0.5, "percent_of_heat_capacity_that_carries_half_the_heat": 6.7}, "heat_carriers_along_the_best_direction": {"median_speed_km_per_s": 5.1, "median_lifetime_ps": 0.39, "percent_of_heat_capacity_that_carries_half_the_heat": 4.6}, "heat_carriers_along_the_worst_direction": {"median_speed_km_per_s": 2.5, "median_lifetime_ps": 1.1, "percent_of_heat_capacity_that_carries_half_the_heat": 1.1}, "frequency_below_which_heat_is_carried_cm-1": {"50%": 303, "90%": 924}, "percent_of_heat_by_frequency_cm-1": {"0 to 200": 45, "200 to 400": 9, "400 to 600": 18, "600 to 800": 13, "800 to 1000": 8, "1000 to 1200": 4, "over 1200": 3}, "percent_of_heat_by_branch": {"1": 6, "2": 9, "3": 11, "4": 5, "5": 3, "6": 2, "7 to 84": 63}, "modes_that_carry_the_most_heat": [{"branch": 3, "at": "q = (0, 1/9, 1/7)", "equivalent_wavevectors": 4, "frequency_cm-1": 87, "speed_km_per_s": 8.0, "lifetime_ps": 3.5, "percent_of_heat": 3.1}, {"branch": 2, "at": "q = (0, 1/9, 1/7)", "equivalent_wavevectors": 4, "frequency_cm-1": 58, "speed_km_per_s": 6.0, "lifetime_ps": 4.3, "percent_of_heat": 2.1}, {"branch": 2, "at": "q = (0, 1/9, 2/7)", "equivalent_wavevectors": 4, "frequency_cm-1": 90, "speed_km_per_s": 8.0, "lifetime_ps": 2.4, "percent_of_heat": 1.8}, {"branch": 3, "at": "q = (0, 1/9, 0)", "equivalent_wavevectors": 2, "frequency_cm-1": 86, "speed_km_per_s": 7.9, "lifetime_ps": 3.4, "percent_of_heat": 1.7}, {"branch": 4, "at": "q = (1/3, 1/9, 1/7)", "equivalent_wavevectors": 8, "frequency_cm-1": 90, "speed_km_per_s": 6.2, "lifetime_ps": 1.6, "percent_of_heat": 1.7}, {"branch": 3, "at": "q = (0, 0, 1/7)", "equivalent_wavevectors": 2, "frequency_cm-1": 55, "speed_km_per_s": 6.0, "lifetime_ps": 5.5, "percent_of_heat": 1.5}, {"branch": 4, "at": "q = (1/3, 1/9, 0)", "equivalent_wavevectors": 4, "frequency_cm-1": 89, "speed_km_per_s": 6.9, "lifetime_ps": 1.5, "percent_of_heat": 1.1}, {"branch": 3, "at": "q = (1/3, 1/9, 2/7)", "equivalent_wavevectors": 8, "frequency_cm-1": 92, "speed_km_per_s": 5.4, "lifetime_ps": 1.5, "percent_of_heat": 1.0}], "heat_capacity_weighted_anharmonic_linewidth_percent_of_frequency": 4.6, "cubic_forces_at_classical_thermal_displacements_percent_of_harmonic": 18, "four_phonon_percent_of_heat_carrying_phonons_scattering": 19, "tunnelling_percent_of_conductivity": 20}, "structure": {"cell": {"a": 11.12, "b": 4.31, "c": 5.671}, "sites": [["Mg", "4c", 0, 0.1254, 0.25], ["B", "8d", 0.1915, 0.3235, 0.5919], ["O", "8d", 0.0828, 0.2071, 0.5552], ["O", "8d", 0.2043, 0.3546, 0.1149]], "relaxed_in": "r²SCAN", "starting_structure": "a guess, made by putting other elements into another crystal's structure, and relaxing or resizing it with learned potentials"}, "ground_state": {"method": "r²SCAN", "program": "dft", "energy_above_hull_meV_per_atom": 69, "magnetic_order": "none"}, "notes_on_the_results": {"notes": ["The conductivity would be 22% higher without four-phonon scattering, and 2% lower in the relaxation-time approximation.", "Our own correction for the longest sound waves, which phono3py's mesh samples poorly, gives 5% of the conductivity.", "The grains' walls are taken to scatter every phonon. The conductivity in grains includes 0.89 W/(m K) of tunnelling, which was calculated again with the walls' scattering added to the modes' widths. The values by axis within one grain include tunnelling.", "Tunnelling isn't calculated again for the mean values without four-phonon scattering and with one isotope of each element, but is held at 0.89 W/(m K).", "By the fitted force constants, the lowest optical mode at Γ is 91 cm⁻¹, moving the atoms mostly along c, with 54% of its kinetic energy on O (46% on O1) and 42% on Mg; and the lowest mode of the waves that double the cell, at q = (1/2, 0, 0), is 44 cm⁻¹, moving the atoms mostly along c, with 60% of its kinetic energy on O (33% on O2 and 27% on O1), 22% on Mg and 19% on B. A mode can be low because its atoms are heavy, so these shares needn't show which atom is held most loosely.", "At 600 K its phonons are strongly damped. Heat then also shifts their frequencies, which is left out, and can change the value by a third or more.", "A separate calculation of its harmonic spectrum, by frozen waves, found no imaginary mode at its own wavevectors.", "The remaining notes are on the crystal's structure and ground state.", "Another structure of this formula, one from OQMD in space group C2/c, lies 36 meV per atom below the crystal."]}, "run_times": {"this_property": ["Drawing of randomly displaced supercells: 2 s on 4 vCPUs (AMD EPYC).", "r²SCAN single point, 54 runs: from 5 s (84 atoms, 4 k-points) to 21 s (112 atoms, 4 k-points) on 16 vCPUs, summing to 8.5 min.", "r²SCAN DFPT permittivity and Born charges with their ground state (28 atoms, 32 k-points, further k-points of its own for the field's response): 11 s on 16 vCPUs (AMD EPYC).", "phono3py and FourPhonon, phonon Boltzmann transport with three-phonon scattering and randomly sampled four-phonon processes, after a fit of force constants to given forces (28 atoms, 189 three-phonon q-points): 10 min on 16 vCPUs (AMD EPYC).", "Together these used 5.1 vCPU-hours."]}}